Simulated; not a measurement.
{"formula": "NaAlO2", "space_group": "Pna2_1", "property": "infrared spectrum", "method": {"name": "r²SCAN, from the harmonic vibrations at Γ and the Born charges", "program": "dft", "known_error": "In our tests of r²SCAN on 200 measured infrared and Raman lines of 41 crystals, half of the frequencies were within 1.6% and nine in ten within 7%, soft ones worst, but no intensity was compared with a measurement."}, "notes": ["By symmetry, the optical modes are 12A2, seen in Raman spectra alone; and 11A1 + 11B1 + 11B2, seen in both Raman and infrared spectra.", "Only a few kinds of bond are examined in naming a mode's motion, so it may also stretch others.", "The lines are at their harmonic, transverse frequencies. Stability away from Γ wasn't calculated. Intensities are areas, averaged over directions and for a mole of the formula as it's written. A relative one has the largest as 100, and is null where symmetry forbids the line. Brackets give the direction of the field that is absorbed. Only the main shares of the kinetic energy are given.", "The remaining notes are on the crystal's structure and ground state.", "The gap in r²SCAN is typically 20 to 30% too narrow, by our tests."], "caution": "Some of these results are doubtful; see the notes after them.", "values": {"infrared_active_lines": 33, "strongest_line_cm-1": 793, "its_intensity_km_per_mol": 376, "total_intensity_km_per_mol": 1969, "highest_polar_longitudinal_frequency_cm-1": 922, "lines": [{"frequency_cm-1": 128, "symmetry": "A2", "relative_intensity": null, "raman_active": true, "kinetic_energy": "O 48%, Na 33%, Al 19%"}, {"frequency_cm-1": 139, "symmetry": "A1 (∥ c)", "relative_intensity": 0, "raman_active": true, "kinetic_energy": "Na 68%, O 23%"}, {"frequency_cm-1": 145, "symmetry": "B1 (∥ a)", "relative_intensity": 0, "raman_active": true, "kinetic_energy": "Na 45%, O 43%"}, {"frequency_cm-1": 159, "symmetry": "A2", "relative_intensity": null, "raman_active": true, "kinetic_energy": "Na 97%"}, {"frequency_cm-1": 186, "symmetry": "A1 (∥ c)", "relative_intensity": 3, "raman_active": true, "kinetic_energy": "O 43%, Na 42%, Al 15%"}, {"frequency_cm-1": 191, "symmetry": "A2", "relative_intensity": null, "raman_active": true, "kinetic_energy": "O 58%, Na 34%"}, {"frequency_cm-1": 191, "symmetry": "B1 (∥ a)", "relative_intensity": 1, "raman_active": true, "kinetic_energy": "Na 85%"}, {"frequency_cm-1": 198, "symmetry": "B2 (∥ b)", "relative_intensity": 0, "raman_active": true, "kinetic_energy": "Na 71%, O 18%"}, {"frequency_cm-1": 200, "symmetry": "B2 (∥ b)", "relative_intensity": 0, "raman_active": true, "kinetic_energy": "Na 95%"}, {"frequency_cm-1": 202, "symmetry": "A1 (∥ c)", "relative_intensity": 18, "raman_active": true, "kinetic_energy": "Na 72%, O 18%"}, {"frequency_cm-1": 222, "symmetry": "B1 (∥ a)", "relative_intensity": 16, "raman_active": true, "kinetic_energy": "Na 73%"}, {"frequency_cm-1": 233, "symmetry": "A2", "relative_intensity": null, "raman_active": true, "kinetic_energy": "Na 63%, O 24%"}, {"frequency_cm-1": 248, "symmetry": "A1 (∥ c)", "relative_intensity": 0, "raman_active": true, "kinetic_energy": "Na 63%, Al 22%, O 15%"}, {"frequency_cm-1": 251, "symmetry": "B2 (∥ b)", "relative_intensity": 6, "raman_active": true, "kinetic_energy": "Na 51%, O 38%"}, {"frequency_cm-1": 252, "symmetry": "A2", "relative_intensity": null, "raman_active": true, "kinetic_energy": "Na 45%, O 32%, Al 23%"}, {"frequency_cm-1": 267, "symmetry": "B2 (∥ b)", "relative_intensity": 9, "raman_active": true, "kinetic_energy": "O 47%, Na 45%"}, {"frequency_cm-1": 268, "symmetry": "B1 (∥ a)", "relative_intensity": 0, "raman_active": true, "kinetic_energy": "O 75%, Al 16%"}, {"frequency_cm-1": 290, "symmetry": "B1 (∥ a)", "relative_intensity": 2, "raman_active": true, "kinetic_energy": "Na 51%, O 38%"}, {"frequency_cm-1": 293, "symmetry": "A2", "relative_intensity": null, "raman_active": true, "kinetic_energy": "O 46%, Al 34%, Na 20%"}, {"frequency_cm-1": 299, "symmetry": "A1 (∥ c)", "relative_intensity": 0, "raman_active": true, "kinetic_energy": "O 79%, Na 21%"}, {"frequency_cm-1": 326, "symmetry": "B2 (∥ b)", "relative_intensity": 4, "raman_active": true, "kinetic_energy": "O 87%"}, {"frequency_cm-1": 336, "symmetry": "A1 (∥ c)", "relative_intensity": 0, "raman_active": true, "kinetic_energy": "O 64%, Al 29%"}, {"frequency_cm-1": 369, "symmetry": "A2", "relative_intensity": null, "raman_active": true, "kinetic_energy": "O 93%"}, {"frequency_cm-1": 373, "symmetry": "B1 (∥ a)", "relative_intensity": 5, "raman_active": true, "kinetic_energy": "O 66%, Al 29%"}, {"frequency_cm-1": 417, "symmetry": "B2 (∥ b)", "relative_intensity": 8, "raman_active": true, "kinetic_energy": "O 59%, Al 40%"}, {"frequency_cm-1": 420, "symmetry": "A1 (∥ c)", "relative_intensity": 22, "raman_active": true, "kinetic_energy": "O 52%, Al 47%"}, {"frequency_cm-1": 435, "symmetry": "A1 (∥ c)", "relative_intensity": 7, "raman_active": true, "kinetic_energy": "O 92%"}, {"frequency_cm-1": 440, "symmetry": "A2", "relative_intensity": null, "raman_active": true, "kinetic_energy": "O 61%, Al 36%"}, {"frequency_cm-1": 450, "symmetry": "B1 (∥ a)", "relative_intensity": 36, "raman_active": true, "kinetic_energy": "O 70%, Al 28%"}, {"frequency_cm-1": 456, "symmetry": "B2 (∥ b)", "relative_intensity": 7, "raman_active": true, "kinetic_energy": "O 75%, Al 22%"}, {"frequency_cm-1": 513, "symmetry": "A2", "relative_intensity": null, "raman_active": true, "kinetic_energy": "Al 51%, O 49%"}, {"frequency_cm-1": 553, "symmetry": "B1 (∥ a)", "relative_intensity": 10, "raman_active": true, "kinetic_energy": "O 61%, Al 38%"}, {"frequency_cm-1": 619, "symmetry": "A1 (∥ c)", "relative_intensity": 34, "raman_active": true, "kinetic_energy": "Al 72%, O 28%", "motion": "stretches Al–O"}, {"frequency_cm-1": 622, "symmetry": "B2 (∥ b)", "relative_intensity": 4, "raman_active": true, "kinetic_energy": "Al 70%, O 30%", "motion": "stretches Al–O"}, {"frequency_cm-1": 637, "symmetry": "B2 (∥ b)", "relative_intensity": 39, "raman_active": true, "kinetic_energy": "Al 69%, O 30%", "motion": "stretches Al–O"}, {"frequency_cm-1": 648, "symmetry": "A2", "relative_intensity": null, "raman_active": true, "kinetic_energy": "Al 64%, O 36%", "motion": "stretches Al–O"}, {"frequency_cm-1": 663, "symmetry": "B1 (∥ a)", "relative_intensity": 0, "raman_active": true, "kinetic_energy": "Al 64%, O 35%", "motion": "stretches Al–O"}, {"frequency_cm-1": 790, "symmetry": "A1 (∥ c)", "relative_intensity": 4, "raman_active": true, "kinetic_energy": "O 72%, Al 28%", "motion": "stretches Al–O"}, {"frequency_cm-1": 793, "symmetry": "B1 (∥ a)", "relative_intensity": 100, "raman_active": true, "kinetic_energy": "O 73%, Al 27%", "motion": "stretches Al–O"}, {"frequency_cm-1": 798, "symmetry": "B2 (∥ b)", "relative_intensity": 66, "raman_active": true, "kinetic_energy": "O 80%, Al 19%", "motion": "stretches Al–O"}, {"frequency_cm-1": 817, "symmetry": "A2", "relative_intensity": null, "raman_active": true, "kinetic_energy": "O 74%, Al 26%", "motion": "stretches Al–O"}, {"frequency_cm-1": 820, "symmetry": "A1 (∥ c)", "relative_intensity": 86, "raman_active": true, "kinetic_energy": "O 74%, Al 26%", "motion": "stretches Al–O"}, {"frequency_cm-1": 824, "symmetry": "B2 (∥ b)", "relative_intensity": 25, "raman_active": true, "kinetic_energy": "O 92%", "motion": "stretches Al–O"}, {"frequency_cm-1": 852, "symmetry": "A2", "relative_intensity": null, "raman_active": true, "kinetic_energy": "O 77%, Al 23%", "motion": "stretches Al–O"}, {"frequency_cm-1": 876, "symmetry": "B1 (∥ a)", "relative_intensity": 8, "raman_active": true, "kinetic_energy": "O 77%, Al 23%", "motion": "stretches Al–O"}]}, "structure": {"cell": {"a": 5.388, "b": 7.007, "c": 5.202}, "sites": [["Na", "4a", 0.0674, 0.1227, 0], ["Al", "4a", 0.0621, 0.6259, 0.0174], ["O", "4a", 0.0333, 0.5785, 0.3487], ["O", "4a", 0.1229, 0.1728, 0.4454]], "relaxed_in": "r²SCAN", "starting_structure": "a calculated one from the Materials Project"}, "ground_state": {"method": "r²SCAN", "program": "dft", "energy_above_hull_meV_per_atom": 0, "magnetic_order": "none"}, "notes_on_the_results": {"notes": ["The second strongest line, at 820 cm⁻¹, is 86% as strong as the strongest, so a small error could make them change places.", "The Born charges, as means over directions and each element's atoms, are 1.04 for Na, 2.44 for Al and −1.74 for O. A line's dipole needn't follow from the mean Born charges, since their principal values run from −2.36 to −1.36 for O."]}, "run_times": {"this_property": ["r²SCAN DFPT Γ-point phonons, permittivity and Born charges with their ground state (16 atoms, 54 k-points, further k-points of its own for the field's response): 27 s on 16 vCPUs (AMD EPYC)."]}}